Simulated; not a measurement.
{"formula": "FePaAsO5", "space_group": "C2/c", "property": "magnetic ground state among collinear orders", "method": {"name": "r²SCAN+U (U = 2.5 eV on Fe)", "program": "dft", "known_error": "On oxides and halides with a U in our tests, it told rightly whether a magnet has a net moment or is an antiferromagnet in 158 of 184, missed measured ordered moments by 0.3 μB on average, and gave an order to 10 of 11 that really have none."}, "notes": ["The moments are spins alone, and a site's is that within a sphere whose radius is about 0.4 of its atom's shortest bond.", "The values with spin–orbit coupling rest on a further run, with no atom moved and the spins started along c. All the others leave it out.", "Few compounds of Pa have been made, so a missing competing phase is likelier than usual.", "In our tests on oxides, the gap in r²SCAN with a U missed measured ones by 0.5 eV on average, and was about as often too wide as too narrow."], "caution": "Some of these results are doubtful; see the notes after them.", "values": {"magnetic_order": "antiferromagnetic", "kind_of_order_is_decided_in_this_method": true, "net_moment_μB_per_formula_unit": 0.0, "site_moments_μB": {"Fe": [3.27, -3.27]}, "with_spin_orbit": {"sizes_of_spin_moments_μB": {"Fe": 3.27}}, "without_it_on_the_same_k_points": {"sizes_of_spin_moments_μB": {"Fe": 3.27}}, "list_of_orders": [{"order": "the ground state's order (spins opposed in all of the Fe–Fe pairs at 3.70 Å, half at 6.21 Å and half at 6.48 Å)", "energy_meV_per_magnetic_atom": -0.9}, {"order": "spins opposed in half of the Fe–Fe pairs at 3.70 Å, half at 6.21 Å and all at 6.48 Å", "energy_meV_per_magnetic_atom": -0.9}, {"order": "spins opposed in all of the Fe–Fe pairs at 3.70 Å, all at 6.21 Å and none at 6.48 Å", "energy_meV_per_magnetic_atom": -0.6}, {"order": "spins opposed in half of the Fe–Fe pairs at 3.70 Å, half at 6.21 Å and none at 6.48 Å", "energy_meV_per_magnetic_atom": -0.3}, {"order": "parallel spins", "energy_meV_per_magnetic_atom": 0}]}, "structure": {"cell": {"a": 7.216, "b": 10.117, "c": 7.391, "beta": 108.13}, "sites": [["Fe", "4e", 0, 0.01, 0.25], ["Pa", "4c", 0.25, 0.25, 0], ["As", "4e", 0, 0.4839, 0.25], ["O", "4e", 0, 0.8053, 0.25], ["O", "8f", 0.0455, 0.3685, 0.096], ["O", "8f", 0.1768, 0.0684, 0.1166]], "relaxed_in": "r²SCAN+U (U = 2.5 eV on Fe)", "starting_structure": "a calculated one from the Alexandria database"}, "ground_state": {"method": "r²SCAN+U", "program": "dft", "energy_above_hull_meV_per_atom": 231}, "notes_on_the_results": {"notes": ["By their coarse meshes of k-points, the list's energies can be several meV off.", "The lowest orders that were compared lie within 1 meV per magnetic atom of each other, so in this method the crystal would order only below about 10 K, if at all, unless other pairs of spins couple more strongly.", "Spins are opposed in all of the Fe–Fe pairs at 3.70 Å. The spins form alternating (1 1 −2) layers, 3.4 Å apart.", "This is the lowest state found from 11 collinear starts. The list's distances and energies, per Fe, are from rougher runs with fewer k-points, on the structure relaxed from parallel spins. With the full k-points, and relaxed only where that promised a gain, this state lies 0.9 meV per Fe below parallel spins. Relaxing this order promised next to no gain, so its structure is the one to which the parallel start relaxed. The list leaves out further states, from −0.3 up.", "The electrons with a U may settle in several states, and this is the lowest that a search found in this cell."]}}